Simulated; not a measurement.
{"series": "The ions of CrSₙ, in the gas", "what_changes": "the number of S ligands, n", "about": "These values are gathered from the members' own records, and the series may have further members that aren't given here. A pair of members is compared in the methods that have both. The methods disagree on it if two put it in opposite orders, each by more than any stated margin, and it's otherwise too close to tell if one is within that margin. Signs are counted likewise. A percentage is null where the mean size is within the margin. Agreement between methods doesn't show that they're right.", "quantities": [{"quantity": "the vertical ionisation energy, in eV", "methods_and_checks": ["Single points in PySCF, in a triple-zeta basis with diffuse functions (quadruple zeta for CCSD(T)), on ωB97X-D3(BJ) structures, with a shared spin–orbit shift and, unless the value is vertical, zero-point energy. A member may never have been made. The check that follows covers only the members that are marked as within it. On 24 measured vertical ionisation energies of transition metals' compounds (d⁰ and d¹⁰ halides and oxides, metallocenes and two carbonyls), ωB97M-V is off by a mean of 0.22 eV (2.3%), which passes the limit of 5% that was set beforehand, as do its trends."], "members": [{"member": "CrS", "note": "In ωB97M-V, CrS⁺ at the neutral's structure is a mixture of spins (⟨S²⟩ is 4.93, against 3.75 for a pure quartet), and no energy is corrected for that. In ωB97M-V, CrS is a mixture of spins (⟨S²⟩ is 6.56, against 6.00 for a pure quintet), and no energy is corrected for that.", "ωB97M-V": 7.66, "PBE0-D3(BJ)": 7.71, "r²SCAN-D4": 7.74, "B2GP-PLYP-D3(BJ)": 7.6, "CCSD(T)": 7.62}, {"member": "CrS2", "note": "In ωB97M-V, CrS2⁺ at the neutral's structure is a mixture of spins (⟨S²⟩ is 2.57, against 0.75 for a pure doublet), and no energy is corrected for that. In ωB97M-V, CrS2 is a mixture of spins (⟨S²⟩ is 2.83, against 2.00 for a pure triplet), and no energy is corrected for that. Its own record has more doubts.", "ωB97M-V": 8.69, "PBE0-D3(BJ)": 8.75, "r²SCAN-D4": 8.81, "B2GP-PLYP-D3(BJ)": 8.41, "CCSD(T)": 8.65}, {"member": "CrS3", "note": "In ωB97M-V, CrS3⁺ at the neutral's structure is a mixture of spins (⟨S²⟩ is 2.37, against 0.75 for a pure doublet), and no energy is corrected for that. In ωB97M-V, CrS3 is a mixture of spins (⟨S²⟩ is 1.62, against 0.00 for a pure singlet), and no energy is corrected for that.", "ωB97M-V": 9.3, "PBE0-D3(BJ)": 9.33, "r²SCAN-D4": 9.23, "B2GP-PLYP-D3(BJ)": 9.82}], "agreement": {"margin": 0.05, "all methods": {"on_each_member's_sign": {"agree": 3, "disagree": 0}, "on_each_pair's_order": {"agree": 3, "disagree": 0}}, "PBE0-D3(BJ) against ωB97M-V": {"on_each_member's_sign": {"agree": 3, "disagree": 0}, "on_each_pair's_order": {"agree": 3, "disagree": 0}, "mean_difference": 0.0467, "mean_absolute_difference_as_percent_of_the_mean_size": 0.5, "mean_absolute_difference_in_changes_between_members_as_percent_of_their_mean_size": 1.8}, "r²SCAN-D4 against ωB97M-V": {"on_each_member's_sign": {"agree": 3, "disagree": 0}, "on_each_pair's_order": {"agree": 3, "disagree": 0}, "mean_difference": 0.0433, "mean_absolute_difference_as_percent_of_the_mean_size": 1.1, "mean_absolute_difference_in_changes_between_members_as_percent_of_their_mean_size": 11.6}, "B2GP-PLYP-D3(BJ) against ωB97M-V": {"on_each_member's_sign": {"agree": 3, "disagree": 0}, "on_each_pair's_order": {"agree": 3, "disagree": 0}, "mean_difference": 0.06, "mean_absolute_difference_as_percent_of_the_mean_size": 3.4, "mean_absolute_difference_in_changes_between_members_as_percent_of_their_mean_size": 48.8}, "CCSD(T) against ωB97M-V": {"on_each_member's_sign": {"agree": 2, "disagree": 0}, "on_each_pair's_order": {"agree": 1, "disagree": 0}, "mean_difference": -0.04, "mean_absolute_difference_as_percent_of_the_mean_size": 0.5, "mean_absolute_difference_in_changes_between_members_as_percent_of_their_mean_size": 0.0}}}, {"quantity": "the adiabatic ionisation energy, in eV", "methods_and_checks": ["Single points in PySCF, in a triple-zeta basis with diffuse functions (quadruple zeta for CCSD(T)), on ωB97X-D3(BJ) structures, with a shared spin–orbit shift and, unless the value is vertical, zero-point energy. A member may never have been made. Each ion has the lowest form that any start reached. Other isomers weren't searched for, and may lie lower. The check that follows covers only the members that are marked as within it. On 23 measured adiabatic ionisation energies of transition metals' compounds (small oxides, carbonyls, Cp compounds and three monofluorides), ωB97M-V is off by a mean of 0.22 eV (2.9%), which passes the limit of 5% that was set beforehand, as do its trends."], "members": [{"member": "CrS", "note": "In ωB97M-V, CrS is a mixture of spins (⟨S²⟩ is 6.56, against 6.00 for a pure quintet), and no energy is corrected for that. In ωB97M-V, CrS⁺ is a mixture of spins (⟨S²⟩ is 4.89, against 3.75 for a pure quartet), and no energy is corrected for that.", "ωB97M-V": 7.65, "PBE0-D3(BJ)": 7.71, "r²SCAN-D4": 7.73, "B2GP-PLYP-D3(BJ)": 7.59, "CCSD(T)": 7.6}, {"member": "CrS2", "note": "CrS2⁺ has 1 new S–S contact at a bonding distance (1.95 Å). So this value isn't comparable with an intact ion's. ωB97M-V is 0.54 eV from CCSD(T) for this value, so the main value is unsure. In ωB97M-V, CrS2 is a mixture of spins (⟨S²⟩ is 2.83, against 2.00 for a pure triplet), and no energy is corrected for that. Its own record has more doubts.", "ωB97M-V": 6.37, "PBE0-D3(BJ)": 6.56, "r²SCAN-D4": 7.19, "B2GP-PLYP-D3(BJ)": 6.11, "CCSD(T)": 6.91}, {"member": "CrS3", "note": "CrS3⁺ has 1 new S–S contact at a bonding distance (1.95 Å). So this value isn't comparable with an intact ion's. ωB97M-V is 0.91 eV from CCSD(T) for this value, so the main value is unsure. CCSD(T) is unsure, since its triples move it by 0.97 eV for this value. Its own record has more doubts.", "ωB97M-V": 7.08, "PBE0-D3(BJ)": 7.27, "r²SCAN-D4": 7.98, "B2GP-PLYP-D3(BJ)": 7.8, "CCSD(T)": 7.99}], "agreement": {"margin": 0.05, "all methods": {"on_each_member's_sign": {"agree": 3, "disagree": 0}, "on_each_pair's_order": {"agree": 2, "disagree": 1}}, "PBE0-D3(BJ) against ωB97M-V": {"on_each_member's_sign": {"agree": 3, "disagree": 0}, "on_each_pair's_order": {"agree": 3, "disagree": 0}, "mean_difference": 0.147, "mean_absolute_difference_as_percent_of_the_mean_size": 2.1, "mean_absolute_difference_in_changes_between_members_as_percent_of_their_mean_size": 10.2}, "r²SCAN-D4 against ωB97M-V": {"on_each_member's_sign": {"agree": 3, "disagree": 0}, "on_each_pair's_order": {"agree": 2, "disagree": 1}, "mean_difference": 0.6, "mean_absolute_difference_as_percent_of_the_mean_size": 8.5, "mean_absolute_difference_in_changes_between_members_as_percent_of_their_mean_size": 64.1}, "B2GP-PLYP-D3(BJ) against ωB97M-V": {"on_each_member's_sign": {"agree": 3, "disagree": 0}, "on_each_pair's_order": {"agree": 2, "disagree": 1}, "mean_difference": 0.133, "mean_absolute_difference_as_percent_of_the_mean_size": 4.9, "mean_absolute_difference_in_changes_between_members_as_percent_of_their_mean_size": 76.6}, "CCSD(T) against ωB97M-V": {"on_each_member's_sign": {"agree": 3, "disagree": 0}, "on_each_pair's_order": {"agree": 2, "disagree": 1}, "mean_difference": 0.467, "mean_absolute_difference_as_percent_of_the_mean_size": 7.1, "mean_absolute_difference_in_changes_between_members_as_percent_of_their_mean_size": 75.0}}}, {"quantity": "the adiabatic electron affinity, in eV", "methods_and_checks": ["Single points in PySCF, in a triple-zeta basis with diffuse functions (quadruple zeta for CCSD(T)), on ωB97X-D3(BJ) structures, with a shared spin–orbit shift and, unless the value is vertical, zero-point energy. A member may never have been made. Each ion has the lowest form that any start reached. Other isomers weren't searched for, and may lie lower. The check that follows covers only the members that are marked as within it. On 36 measured adiabatic electron affinities of transition metals' compounds (mostly oxides and carbonyls, with only two halides), ωB97M-V is off by a mean of 0.20 eV (9.8%), which passes the limit of 12% that was set beforehand, as do its trends."], "members": [{"member": "CrS", "note": "In ωB97M-V, CrS is a mixture of spins (⟨S²⟩ is 6.56, against 6.00 for a pure quintet), and no energy is corrected for that.", "ωB97M-V": 1.66, "PBE0-D3(BJ)": 1.66, "r²SCAN-D4": 1.73, "B2GP-PLYP-D3(BJ)": 1.65, "CCSD(T)": 1.71}, {"member": "CrS2", "note": "The double hybrid lies 0.67 eV outside the other functionals' range for this value. Either side may be wrong, as where one determinant describes a species badly. In ωB97M-V, CrS2 is a mixture of spins (⟨S²⟩ is 2.83, against 2.00 for a pure triplet), and no energy is corrected for that. Its own record has more doubts.", "ωB97M-V": 3.38, "PBE0-D3(BJ)": 3.3, "r²SCAN-D4": 3.1, "B2GP-PLYP-D3(BJ)": 4.05, "CCSD(T)": 3.44}, {"member": "CrS3", "note": "In ωB97M-V, CrS3 is a mixture of spins (⟨S²⟩ is 1.62, against 0.00 for a pure singlet), and no energy is corrected for that. In ωB97M-V, CrS3⁻ is a mixture of spins (⟨S²⟩ is 1.29, against 0.75 for a pure doublet), and no energy is corrected for that.", "ωB97M-V": 3.66, "PBE0-D3(BJ)": 3.6, "r²SCAN-D4": 3.61, "B2GP-PLYP-D3(BJ)": 3.48, "CCSD(T)": 3.68}], "agreement": {"margin": 0.05, "all methods": {"on_each_member's_sign": {"agree": 3, "disagree": 0}, "on_each_pair's_order": {"agree": 2, "disagree": 1}}, "PBE0-D3(BJ) against ωB97M-V": {"on_each_member's_sign": {"agree": 3, "disagree": 0}, "on_each_pair's_order": {"agree": 3, "disagree": 0}, "mean_difference": -0.0467, "mean_absolute_difference_as_percent_of_the_mean_size": 1.6, "mean_absolute_difference_in_changes_between_members_as_percent_of_their_mean_size": 4.0}, "r²SCAN-D4 against ωB97M-V": {"on_each_member's_sign": {"agree": 3, "disagree": 0}, "on_each_pair's_order": {"agree": 3, "disagree": 0}, "mean_difference": -0.0867, "mean_absolute_difference_as_percent_of_the_mean_size": 4.6, "mean_absolute_difference_in_changes_between_members_as_percent_of_their_mean_size": 17.5}, "B2GP-PLYP-D3(BJ) against ωB97M-V": {"on_each_member's_sign": {"agree": 3, "disagree": 0}, "on_each_pair's_order": {"agree": 2, "disagree": 1}, "mean_difference": 0.16, "mean_absolute_difference_as_percent_of_the_mean_size": 9.9, "mean_absolute_difference_in_changes_between_members_as_percent_of_their_mean_size": 42.5}, "CCSD(T) against ωB97M-V": {"on_each_member's_sign": {"agree": 3, "disagree": 0}, "on_each_pair's_order": {"agree": 3, "disagree": 0}, "mean_difference": 0.0433, "mean_absolute_difference_as_percent_of_the_mean_size": 1.5, "mean_absolute_difference_in_changes_between_members_as_percent_of_their_mean_size": 2.0}}}, {"quantity": "the peak of the total cross section for ionisation by electrons, in Å²", "methods_and_checks": ["The binary-encounter-Bethe (BEB) model, on PySCF's Hartree–Fock orbitals with its threshold moved to DFT's ionisation energy, or on G₀W₀'s levels from ωB97X-D3(BJ). Both have core potentials beyond Ne. On 1 measured peak cross section of a transition metal's compound, BEB on Hartree–Fock's levels is off by 0.30 Å² (2.0%), but that is too few to judge."], "members": [{"member": "CrS", "note": "In ωB97M-V, CrS is a mixture of spins (⟨S²⟩ is 6.56, against 6.00 for a pure quintet), and no energy is corrected for that.", "BEB on Hartree–Fock's levels": 8.0, "BEB on G₀W₀'s levels": 9.33}, {"member": "CrS2", "note": "Hartree–Fock settled in another electronic state than DFT's, so the sum on its levels is rougher than usual. In ωB97M-V, CrS2 is a mixture of spins (⟨S²⟩ is 2.83, against 2.00 for a pure triplet), and no energy is corrected for that. Its own record has more doubts.", "BEB on Hartree–Fock's levels": 10.9, "BEB on G₀W₀'s levels": 12.0}, {"member": "CrS3", "note": "In ωB97M-V, CrS3 is a mixture of spins (⟨S²⟩ is 1.62, against 0.00 for a pure singlet), and no energy is corrected for that.", "BEB on Hartree–Fock's levels": 12.6, "BEB on G₀W₀'s levels": 14.9}], "agreement": {"BEB on G₀W₀'s levels against BEB on Hartree–Fock's levels": {"on_each_member's_sign": {"agree": 3, "disagree": 0}, "on_each_pair's_order": {"agree": 3, "disagree": 0}, "mean_difference": 1.58, "mean_absolute_difference_as_percent_of_the_mean_size": 15.0, "mean_absolute_difference_in_changes_between_members_as_percent_of_their_mean_size": 26.1}}}, {"quantity": "the mean static electronic polarisability, in Å³", "methods_and_checks": ["ωB97M-V without its VV10 term, in PySCF, with all electrons in x2c-TZVPPall and diffuse functions. The polarisability is the electronic part alone, from the dipole in small static fields. The check that follows covers only the members that are marked as within it. On 16 measured polarisabilities (of hydrides, halides, three metallocenes and OsO4), ωB97M-V is off by a mean of 0.31 Å³ (3.6%), which passes the limit of 6% that was set beforehand, as do its trends."], "members": [{"member": "CrS", "note": "In ωB97M-V, CrS is a mixture of spins (⟨S²⟩ is 6.56, against 6.00 for a pure quintet), and no energy is corrected for that.", "ωB97M-V": 11.0}, {"member": "CrS2", "note": "It has no value, since the dipole didn't change linearly with the field. In ωB97M-V, CrS2 is a mixture of spins (⟨S²⟩ is 2.83, against 2.00 for a pure triplet), and no energy is corrected for that. In B2GP-PLYP-D3(BJ), CrS2 slid away from the electronic state that it started in."}, {"member": "CrS3", "note": "In ωB97M-V, CrS3 is a mixture of spins (⟨S²⟩ is 1.62, against 0.00 for a pure singlet), and no energy is corrected for that.", "ωB97M-V": 17.0}]}]}